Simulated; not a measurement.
{"formula": "Sr2PtCu", "space_group": "Amm2", "property": "orbital make-up of the electronic states", "method": {"name": "r²SCAN, with Löwdin's projections of the states", "program": "our DFT code", "known_error": "In our tests on 61 crystals, our DFT code and VASP agreed within 0.05 eV on a centre and 1 point on a share nine times in ten, but another choice of orbitals often changes a share by 10 to 60% of itself, and typically moves a centre by 0.1 eV, or by 0.3 for an early metal's d and 0.7 for a metal's p."}, "notes": ["Our DFT code projects the states on free atoms' orbitals, made orthogonal by Löwdin's method, and our own script averages over energy, so counts and shares are approximate.", "A shell's centre is the mean energy of the middle 80% of its filled states, over all its element's atoms, and its marks are the means around their 10% and 90% points. Its count includes its share of the bonds, so a formally empty shell has one too.", "Energies are from the Fermi level, and states are counted down to −12 eV. A shell may have gaps between its marks, so its centre is a mean and needn't be a level. Weight in a distant band can pull a mark far out, and the centre too.", "Densities of states are of both spins, and are converged to about 5%, except beside narrow peaks and in dips. Those at the Fermi level are averaged over about 0.1 eV, so beside a steep edge they take in its tail.", "The empty d shell of Sr is projected on for the shares, and not for the counts.", "The d shell of Sr is wide enough to take in part of the neighbours' states, so its weight at the Fermi level can be too high.", "These states are calculated without spin–orbit coupling, which would split Pt 5d."], "caution": "Some of these results are doubtful; see the notes after them.", "values": {"filled_shells": {"Pt 5d": {"electrons_per_atom": 9.5, "centre_eV": -2.89, "lower_mark_eV": -3.8, "upper_mark_eV": -1.8}, "Cu 3d": {"electrons_per_atom": 9.9, "centre_eV": -2.82, "lower_mark_eV": -3.6, "upper_mark_eV": -1.9}}, "states_at_the_fermi_level_per_eV_per_atom": 0.41, "mean_states_per_eV_per_atom_in_ranges_from_the_fermi_level": {"−1.5 to 0 eV": 0.41, "−0.3 to 0 eV": 0.4, "0 to 0.3 eV": 0.44, "0 to 1.5 eV": 0.67}, "shares_at_the_fermi_level_percent": {"Sr 4d": 46, "Pt 5d": 9, "Cu 3d": 3, "the rest": 42}, "states_at_the_fermi_level_per_eV_per_atom_of_its_element": {"Sr 4d": 0.38, "Pt 5d": 0.14, "Cu 3d": 0.052}}, "structure": {"cell": {"a": 4.41, "b": 4.378, "c": 11.221}, "sites": [["Sr", "2a", 0, 0, 0], ["Sr", "2b", 0.5, 0, 0.2809], ["Pt", "2a", 0, 0, 0.7022], ["Cu", "2b", 0.5, 0, 0.5847]], "relaxed_in": "r²SCAN", "starting_structure": "a calculated one from the Alexandria database"}, "ground_state": {"method": "r²SCAN", "program": "our DFT code", "energy_above_hull_meV_per_atom": 10, "magnetic_order": "none"}, "notes_on_the_results": {"notes": ["Within 1.5 eV of the Fermi level the density of states, per eV and atom and averaged over about 0.1 eV, is highest (1.07) at +1.35 eV. Within 1.5 eV of the Fermi level it is lowest (0.10) at −0.85 eV.", "The rest of the states lies in shells that aren't named, such as most elements' outer s, or in no orbital, as between the atoms. At the Fermi level it is so large that the named shells are a poor description. Most metals' empty p shells aren't projected on, so their neighbours' counts and shares take in part of that weight.", "The remaining notes are on the crystal's structure and ground state.", "Another structure of this formula, one from OQMD in space group P2_1/m, lies 8 meV per atom below the crystal."]}, "run_times": {"this_property": ["Our DFT code, r²SCAN single point with density of states, 2 runs (4 atoms, 648 k-points, 3,840-point k-mesh for the density of states): 29 to 30 s each on 16 vCPUs (AMD EPYC).", "Of these, the runs added for the analysis of the shells (methods run: r²SCAN) used 7.7 vCPU-minutes.", "Of these, the runs added for the analysis of the Fermi level (methods run: r²SCAN) used 8.0 vCPU-minutes.", "A calculation may also rest on runs that weren't added for it."]}}